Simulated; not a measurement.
{"material": "ZrO2 with La on 6.25% of the cation sites and compensating vacancies on 1.56% of the O sites, as a (001) film at +1% biaxial strain", "wanted": "its permittivity, stiffness and piezoelectric constants", "series": ["Fluorite oxides with 2 La on cation sites and 1 anion vacancy, in a cell of 32 formula units, as a (001) film at +1% strain: the host changes", "ZrO2 with 2 X on cation sites and 1 anion vacancy, in a cell of 32 formula units, as a (001) film at +1% strain: the element X changes", "ZrO2 with 2 La on cation sites and 1 anion vacancy, in a cell of 32 formula units, as a (001) film: the strain changes"], "method": "Plane-wave PAW DFT in our DFT code, at 0 K, in a neutral periodic cell of 32 formula units, Zr30La2O63, with a smooth cutoff centred at 570 eV (510 in HSE06). Structures were searched with the learned potential PET-MAD, and relaxed on the forces of r²SCAN+rVV10. The cations are in one fixed quasi-random arrangement. Vacancies and guest anions are on the lowest sites that a search of each stress-free phase found. The search for the tetragonal phase leans against forms in which Hf and Zr lose their eighth bond, so such a form can lie lower. The film is a bulk cell with no surfaces, whose plane is held at this strain from the same composition's stress-free polar phase (positive is tensile). It can stretch and shear out of that plane. The other phases are clamped to that plane, each in the lowest of the orientations that fit it best. One that wasn't found may last in an orientation that fits less well. Values in r²SCAN, PBEsol and LDA are each relaxed again in that functional, on its own lattice. Gaps are between the last filled and the first empty level on four k-points that include Γ, after a search for lower electronic states, and HSE06's are on the r²SCAN+rVV10 structures. Optical permittivities and Born charges are by perturbation theory, on k-points that our DFT code refines. The ions' harmonic response, the stiffness and the Berry phases are by finite differences on the k-point (¼, ¼, ¼).", "definitions": "Permittivities are relative and at fixed strain, stiffnesses are at fixed field, and piezoelectric constants are the proper ones. All are those of one domain, with no part from moving walls, hopping defects or a change of phase. Axes 1, 2 and 3 are x, y and z, which lie along or near each cell's a, b and c. In the polar phase a is the long axis, and c points along the polarisation as counted from the fluorite structure. The tetragonal phase has a cell like the fluorite's, and its fourfold axis is that of its largest shift, which is usually a. d33f is along the normal of the film, with the plane across it clamped. A mean is a third of the trace. Stiffnesses are the slopes of the stress in the strained state, and C13 is that of σ3. The effective polar frequency is that at which one vibration with all the Born charges' strength would give the ions' part of the permittivity. The shifts are means along axis 3, for a field or a strain along it, and linearity is tested only there. Coordinations are Hoppe's effective ones.", "known_errors": ["Mean errors of r²SCAN+rVV10 against measurements at room temperature, with marks that were set beforehand: monoclinic and polar fluorites' static permittivity, 17% on 4 values (mark 25%); bulk yttria-stabilised zirconia's static permittivity, 21% on 4 values (mark 20%) and 44% on 1 change with doping, which misses; doped tetragonal and cubic films' static permittivity, 41% on 6 values (mark 25%), which misses; yttria-stabilised zirconia's optical permittivity, 9% on 1 value (mark 10%).", "For HfO2 and its alloys alone, the sizes were off by these amounts: static permittivity −31 to +145% (8 values).", "For ZrO2 and its alloys alone, the sizes were off by these amounts: static permittivity −11 to +27% (6 values); optical permittivity +9% (1 value).", "Laboratories differ by up to about half on these permittivities. Stiffnesses, piezoelectric constants, strained films and uncompensated vacancies weren't checked against measurements.", "Against denser k-meshes, in one or two doped cells, the semilocal permittivities, stiffnesses and e33 moved by 0.2% at most, and the shears' e by under 2%, but the one k-point splits tetragonal HfO2's two equal principal values by up to 6%.", "In 16 polar cells VASP, along our DFT code's patterns of shifts, differed on average by 2.9% in the ions' part of ε33, 3.7% in e33 and 0.6% in C33.", "In 3 doped hafnias, the standard deviation between two or three quasi-random arrangements was 0 to 2% in the monoclinic phase's mean static permittivity, 1 to 5% in the polar one's, 18 to 39% in the tetragonal one's and 7 to 43% in e33.", "In 5 doped zirconias, the standard deviation between two or three quasi-random arrangements was 0 to 1% in the monoclinic phase's mean static permittivity, 1 to 10% in the polar one's, 2 to 7% in the tetragonal one's and 3 to 32% in e33."], "phases": {"polar orthorhombic (Pca2₁)": {"mean_static_permittivity": {"r²SCAN+rVV10": 27.3, "r²SCAN": 28.4, "PBEsol": 28.7, "LDA": 26.6}, "static_permittivity_normal_to_the_film": {"r²SCAN+rVV10": 29.6, "r²SCAN": 30.8, "PBEsol": 30.5, "LDA": 28.4}, "static_permittivity_11_22_33": {"r²SCAN+rVV10": [23.1, 29.1, 29.6], "r²SCAN": [23.6, 30.8, 30.8], "PBEsol": [24.3, 31.2, 30.5], "LDA": [22.8, 28.5, 28.4]}, "mean_optical_permittivity": {"r²SCAN+rVV10": 5.0, "r²SCAN": 4.97, "PBEsol": 5.46, "LDA": 5.45}, "e33_C_per_m2": {"r²SCAN+rVV10": -1.95, "r²SCAN": -1.8, "PBEsol": -1.84, "LDA": -2.04}, "e31_C_per_m2": {"r²SCAN+rVV10": -2.23, "r²SCAN": -2.61, "PBEsol": -2.07, "LDA": -1.54}, "e32_C_per_m2": {"r²SCAN+rVV10": -2.02, "r²SCAN": -2.06, "PBEsol": -1.89, "LDA": -1.76}, "e15_C_per_m2": {"r²SCAN+rVV10": -0.45, "r²SCAN": -0.57, "PBEsol": -0.44, "LDA": -0.3}, "e24_C_per_m2": {"r²SCAN+rVV10": 0.59, "r²SCAN": 0.57, "PBEsol": 0.64, "LDA": 0.66}, "d33f_pm_per_V": {"r²SCAN+rVV10": -5.89, "r²SCAN": -5.39, "PBEsol": -5.72, "LDA": -6.16}, "C11_C22_C33_GPa": {"r²SCAN+rVV10": [291, 343, 337], "r²SCAN": [259, 339, 340], "PBEsol": [286, 335, 328], "LDA": [331, 354, 336]}, "C23_C13_C12_GPa": {"r²SCAN+rVV10": [111, 89, 104], "r²SCAN": [110, 78, 90], "PBEsol": [111, 91, 105], "LDA": [120, 110, 128]}, "C44_C55_C66_GPa": {"r²SCAN+rVV10": [80, 68, 97], "r²SCAN": [77, 60, 90], "PBEsol": [75, 64, 92], "LDA": [80, 75, 102]}, "gap_eV": {"r²SCAN+rVV10": 3.81, "r²SCAN": 3.86, "PBEsol": 3.37, "LDA": 3.34, "HSE06": 4.87}, "lattice_constants_A": {"r²SCAN+rVV10": [5.353, 5.137, 5.098], "r²SCAN": [5.37, 5.15, 5.114], "PBEsol": [5.337, 5.127, 5.084], "LDA": [5.291, 5.092, 5.041]}, "what_explains_them_in_r²SCAN+rVV10": {"angles_deg": [89.8, 89.9, 90.0], "volume_per_cation_site_A3": 35.05, "density_g_per_cm3": 5.956, "by_element": {"La": {"coordination": 6.6, "bond_A": 2.403, "bader_charge_e": 2.14, "mean_born_charge_e": 4.3, "shift_against_O_pm_per_MV_per_cm": 1.14, "shift_against_O_pm_per_percent_of_strain": -2.29}, "Zr": {"coordination": 6.5, "bond_A": 2.149, "bader_charge_e": 2.68, "mean_born_charge_e": 5.35, "shift_against_O_pm_per_MV_per_cm": 1.06, "shift_against_O_pm_per_percent_of_strain": -1.33}, "O": {"coordination": 3.3, "bond_A": 2.155, "bader_charge_e": -1.35, "mean_born_charge_e": -2.68}}, "mean_stress_in_the_plane_GPa": 3.9, "anions'_mean_polar_shift_A": 0.263, "vacancies'_and_guest_anions'_sites": [{"what": "anion vacancy", "bonded_sites": ["La", "Zr", "Zr"], "nearest_dopant_A": 2.1}], "effective_polar_frequency_per_cm": 283, "ions'_part_of_the_permittivity_33": {"linear": 24.7, "between fields of ±1 MV/cm": 24.7}, "with_the_ions_clamped": {"e33_C_per_m2": 0.59, "C33_GPa": 400}, "ions'_part_of_e33_C_per_m2": {"linear": -2.54, "between strains of ±0.5%": -2.54}}}, "tetragonal (P4₂/nmc)": {"not_found": "It distorted past our own limits for counting it as that phase. It ended 0.27 Å rms from the pure tetragonal phase, with 1 atom over 0.7 Å from its sites, and 37% of the way to the polar phase."}, "monoclinic (P2₁/c)": {"orientation": "It has its long axis (when stress-free) along the film's normal and its twofold axis in the film's plane.", "mean_static_permittivity": {"r²SCAN+rVV10": 21.4, "r²SCAN": 22.0, "PBEsol": 22.2, "LDA": 20.7}, "static_permittivity_normal_to_the_film": {"r²SCAN+rVV10": 17.8, "r²SCAN": 18.3, "PBEsol": 18.4, "LDA": 17.2}, "static_permittivity's_principal_values": {"r²SCAN+rVV10": [17.5, 23.1, 23.5], "r²SCAN": [18.1, 23.8, 24.1], "PBEsol": [18.2, 24.0, 24.5], "LDA": [17.0, 22.1, 23.1]}, "mean_optical_permittivity": {"r²SCAN+rVV10": 4.89, "r²SCAN": 4.85, "PBEsol": 5.3, "LDA": 5.29}, "gap_eV": {"r²SCAN+rVV10": 3.98, "r²SCAN": 4.02, "PBEsol": 3.51, "LDA": 3.48, "HSE06": 5.03}, "lattice_constants_A": {"r²SCAN+rVV10": [5.353, 5.137, 5.255], "r²SCAN": [5.37, 5.15, 5.291], "PBEsol": [5.337, 5.127, 5.265], "LDA": [5.291, 5.092, 5.21]}, "what_explains_them_in_r²SCAN+rVV10": {"angles_deg": [98.5, 90.1, 90.0], "volume_per_cation_site_A3": 35.74, "density_g_per_cm3": 5.841, "by_element": {"La": {"coordination": 6.2, "bond_A": 2.373, "bader_charge_e": 2.14, "mean_born_charge_e": 4.33, "shift_against_O_pm_per_MV_per_cm": 0.73}, "Zr": {"coordination": 6.6, "bond_A": 2.15, "bader_charge_e": 2.68, "mean_born_charge_e": 5.27, "shift_against_O_pm_per_MV_per_cm": 0.53}, "O": {"coordination": 3.4, "bond_A": 2.155, "bader_charge_e": -1.34, "mean_born_charge_e": -2.65}}, "mean_stress_in_the_plane_GPa": 3.0, "vacancies'_and_guest_anions'_sites": [{"what": "anion vacancy", "bonded_sites": ["La", "Zr", "Zr"], "nearest_dopant_A": 2.1}], "effective_polar_frequency_per_cm": 324, "ions'_part_of_the_permittivity_33": {"linear": 13.2, "between fields of ±1 MV/cm": 13.2}}}}, "changes": {"from": "ZrO2 with La on 6.25% of the cation sites and compensating vacancies on 1.56% of the O sites, as a (001) film at 0% biaxial strain", "the polar phase's static permittivity normal to the film": {"r²SCAN+rVV10": 0.7, "r²SCAN": 1.0, "PBEsol": 0.7, "LDA": 0.3, "methods_agree_on_the_sign": "too close to tell"}, "the polar phase's e33, in C/m²": {"r²SCAN+rVV10": -0.28, "r²SCAN": -0.32, "PBEsol": -0.27, "LDA": -0.21, "methods_agree_on_the_sign": "yes"}, "the polar phase's d33 with its plane clamped, in pm/V": {"r²SCAN+rVV10": -1.02, "r²SCAN": -1.11, "PBEsol": -1.03, "LDA": -0.87, "methods_agree_on_the_sign": "yes"}, "the monoclinic phase's static permittivity normal to the film, with its long axis (when stress-free) along the film's normal and its twofold axis in the film's plane": {"r²SCAN+rVV10": 0.3, "r²SCAN": 0.5, "PBEsol": 0.5, "LDA": 0.3, "methods_agree_on_the_sign": "yes"}}, "r²SCAN+rVV10_structure_of_the_polar_phase": {"cell_A": [[10.706, 0.0, 0.0], [0.0, 10.275, 0.0], [0.011, 0.039, 10.195]], "fractional_positions": {"La": "0.9938 0.9999 0.9946; 0.7543 0.5040 0.7510", "Zr": "0.9855 0.9915 0.5006; 0.0201 0.7522 0.7449; 0.0193 0.7555 0.2483; 0.9887 0.4896 0.0006; 0.9845 0.4914 0.4971; 0.0123 0.2596 0.7486; 0.0161 0.2623 0.2545; 0.7635 0.9862 0.7436; 0.7657 0.9960 0.2559; 0.7401 0.7678 0.0194; 0.7368 0.7608 0.4940; 0.7657 0.4913 0.2481; 0.7326 0.2557 0.0012; 0.7345 0.2551 0.4988; 0.4857 0.9918 0.9983; 0.4836 0.9942 0.4967; 0.4980 0.7631 0.7407; 0.5141 0.7570 0.2481; 0.4866 0.4893 0.0058; 0.4874 0.4878 0.5042; 0.5125 0.2512 0.7511; 0.5154 0.2576 0.2513; 0.2597 0.9916 0.7506; 0.2660 0.9926 0.2488; 0.2392 0.7528 0.9991; 0.2347 0.7572 0.4969; 0.2660 0.4857 0.7486; 0.2682 0.4916 0.2540; 0.2349 0.2622 0.0053; 0.2343 0.2550 0.5003", "O": "0.8515 0.8406 0.8673; 0.8880 0.8534 0.6230; 0.8654 0.8602 0.3768; 0.8773 0.8479 0.1345; 0.9475 0.5894 0.8212; 0.8285 0.5991 0.5522; 0.9363 0.5881 0.3107; 0.8119 0.5865 0.0524; 0.8709 0.3412 0.8808; 0.8867 0.3558 0.6206; 0.8617 0.3592 0.3753; 0.8878 0.3633 0.1294; 0.9242 0.0882 0.7907; 0.8104 0.0829 0.5598; 0.9337 0.0939 0.3218; 0.8080 0.0985 0.0848; 0.6108 0.8584 0.8759; 0.6308 0.8863 0.6242; 0.6112 0.8896 0.3752; 0.6344 0.8997 0.1277; 0.5859 0.6436 0.5945; 0.6859 0.6614 0.3174; 0.5742 0.6548 0.0747; 0.6053 0.3763 0.8819; 0.6279 0.3769 0.6206; 0.6154 0.3945 0.3737; 0.6364 0.3902 0.1267; 0.6749 0.1404 0.8313; 0.5675 0.1493 0.5766; 0.6778 0.1580 0.3259; 0.5607 0.1574 0.0758; 0.3620 0.8575 0.8712; 0.3815 0.8599 0.6185; 0.3622 0.8576 0.3707; 0.3925 0.8575 0.1205; 0.4586 0.5911 0.8283; 0.3297 0.5980 0.5803; 0.4360 0.5944 0.3300; 0.3251 0.5929 0.0781; 0.3623 0.3593 0.8758; 0.3857 0.3554 0.6261; 0.3661 0.3588 0.3782; 0.3852 0.3561 0.1281; 0.4281 0.0873 0.8219; 0.3170 0.0932 0.5755; 0.4314 0.0931 0.3242; 0.3168 0.0890 0.0708; 0.1233 0.8752 0.8637; 0.1369 0.8918 0.6190; 0.1125 0.8907 0.3737; 0.1486 0.8800 0.1298; 0.1955 0.6489 0.8233; 0.0757 0.6532 0.5714; 0.1841 0.6550 0.3247; 0.0678 0.6593 0.0686; 0.1165 0.3881 0.8767; 0.1378 0.3904 0.6268; 0.1163 0.3921 0.3771; 0.1402 0.4050 0.1273; 0.1719 0.1475 0.8342; 0.0677 0.1587 0.5697; 0.1847 0.1567 0.3256; 0.0760 0.1793 0.0858"}}, "run_times": ["one phase's search with PET-MAD, and its r²SCAN+rVV10 relaxations in our DFT code, 6 runs (95 atoms): 707 to 3,604 s each on 4 vCPUs (AMD EPYC).", "one phase's r²SCAN+rVV10 relaxations in our DFT code as a clamped film, with starts and steps from PET-MAD, 3 runs (95 atoms): 144 to 558 s each on 8 vCPUs (AMD EPYC, Intel Xeon).", "r²SCAN+rVV10 relaxations and responses to fields and strains, for 2 phases, in our DFT code (95 atoms): 1,756 s on 16 vCPUs (AMD EPYC).", "the phases relaxed again in r²SCAN, in our DFT code, with steps from PET-MAD (95 atoms): 299 s on 8 vCPUs (Intel Xeon).", "r²SCAN relaxations and responses to fields and strains, for 2 phases, in our DFT code (95 atoms): 2,032 s on 16 vCPUs (Intel Xeon).", "the phases relaxed again in PBEsol, in our DFT code, with steps from PET-MAD (95 atoms): 181 s on 8 vCPUs (AMD EPYC).", "PBEsol relaxations and responses to fields and strains, for 2 phases, in our DFT code (95 atoms): 936 s on 16 vCPUs (Intel Xeon).", "the phases relaxed again in LDA, in our DFT code, with steps from PET-MAD (95 atoms): 220 s on 8 vCPUs (Intel Xeon).", "LDA relaxations and responses to fields and strains, for 2 phases, in our DFT code (95 atoms): 1,658 s on 16 vCPUs (Intel Xeon).", "HSE06 single points in our DFT code, with a search for lower electronic states (95 atoms): 496 s on 16 vCPUs (AMD EPYC)."]}